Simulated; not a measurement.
{"formula": "Ba2GdInSe5", "space_group": "Cmc2_1", "property": "the gap in a hybrid made for molecules, with unscreened exchange at long range", "method": {"name": "a long-range corrected hybrid, starting from the crystal as relaxed in r²SCAN+rVV10", "program": "dft", "settings": {"hybrid": "LC-wPBE"}, "run_in": "LC-ωPBE", "as_run": ["The DFT code calculated the crystal as relaxed in r²SCAN+rVV10, with no atom moved and in its magnetic order, in LC-ωPBE, which has no exact exchange at short range and 100% at long range, on PBE."], "in_general": "CAM-B3LYP (Yanai et al., 2004) and LC-ωPBE (Vydrov and Scuseria, 2006) lack a crystal's screening. Spin–orbit coupling and zero-point motion are left out. Allowing for those, in our tests CAM-B3LYP's gaps were 1 to 3 eV too wide in semiconductors and main-group oxides, and LC-ωPBE's 4 to 5, reaching 5 and 7 with partly filled d shells. CAM-B3LYP was within about 1 eV in alkali halides and alkaline-earth fluorides. The DFT code gives the levels and the moments. Our own scripts find the band edges, taking levels between the k-mesh's points from a like hybrid of shorter range."}, "notes": ["The DFT code calculated the crystal as relaxed in r²SCAN+rVV10, with no atom moved and in its magnetic order, in LC-ωPBE, which has no exact exchange at short range and 100% at long range, on PBE."], "structure": {"cell": {"a": 4.289, "b": 18.856, "c": 13.31}, "sites": [["Ba", "4a", 0, 0.1169, 0], ["Ba", "4a", 0, 0.1318, 0.3677], ["Gd", "4a", 0, 0.2106, 0.6645], ["In", "4a", 0, 0.4483, 0.2447], ["Se", "4a", 0, 0.049, 0.6316], ["Se", "4a", 0, 0.291, 0.0228], ["Se", "4a", 0, 0.3136, 0.3144], ["Se", "4a", 0, 0.3576, 0.6813], ["Se", "4a", 0, 0.4949, 0.9164]], "relaxed_in": "r²SCAN+rVV10", "starting_structure": "a measured one from the Crystallography Open Database"}, "values": {"band_gap_by_LC-ωPBE_in_eV": 6.63}, "notes_on_the_results": {"notes": ["Band gap (LC-ωPBE): 6.63 eV, direct. That is in the zone of the magnetic cell, which is twice as large as the crystal's primitive cell and folds its bands. r²SCAN+rVV10's own gap is 1.55 eV, and direct.", "Moments in LC-ωPBE: Gd 6.97 (6.98 before) μB, with a net moment of 0.00 μB per formula unit."]}, "run_times": {"this_calculation": ["LC-ωPBE single point (36 atoms, 4 k-points, spin-polarised): 19 min on 32 vCPUs (Intel Xeon).", "The DFT code, double-range-separated hybrid single point with band energies (36 atoms, 4 k-points, bands at 4 k-points, spin-polarised): 23 min on 32 vCPUs (AMD EPYC).", "Together these used 22 vCPU-hours."]}}